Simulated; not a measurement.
{"formula": "CuNiF5", "space_group": "P-1", "property": "magnetic ordering temperature, exchange couplings and magnons", "method": {"name": "r²SCAN linear response, with a classical Monte Carlo", "program": "The DFT code and UppASD 6.0.2", "known_error": "For each of ten metals of 3d elements in our tests, it gave too high an ordering temperature, by a factor of up to two, and for SrFeO₃ by four."}, "notes": ["The spins are turned slightly, with all the electrons free to relax, and the energy is mapped on E = −Σ J e·e over pairs of unit vectors, so a positive J favours parallel spins.", "The response is on a k-mesh of 1,144 points, with 82 empty bands and a smearing of 0.1 eV.", "The response leaves out the U with which the crystal was relaxed.", "The Curie–Weiss temperature is much rougher than an ordering temperature, and can have the wrong sign where couplings compete.", "The remaining notes are on the crystal's structure and ground state.", "r²SCAN+U can choose the wrong magnetic order, or give one to a crystal that really has none."], "caution": "Some of these results are doubtful; see the notes after them.", "values": {"curie_temperature_K": null}, "structure": {"cell": {"a": 3.711, "b": 4.749, "c": 5.114, "alpha": 92.05, "beta": 104.17, "gamma": 108.8}, "sites": [["Cu", "1a", 0, 0, 0], ["Ni", "1g", 0, 0.5, 0.5], ["F", "1h", 0.5, 0.5, 0.5], ["F", "2i", 0.0889, 0.8351, 0.324], ["F", "2i", 0.224, 0.754, 0.8481]], "relaxed_in": "r²SCAN+U (U = 3 eV on Cu and 2.4 eV on Ni)", "starting_structure": "a calculated one, made by putting other elements into a structure from the Materials Project or the Crystallography Open Database and relaxing it with the learned potential PET-OMat"}, "ground_state": {"method": "r²SCAN+U", "program": "dft", "energy_above_hull_meV_per_atom": 76, "magnetic_order": "ferromagnetic"}, "notes_on_the_results": {"notes": ["This response gave KCuF₃ over four times its measured temperature, so for a fluoride with spins on Cu none of the figures below is given as a value.", "An oxide or a halide without a gap is often a false metal, whose couplings can be far from the real crystal's.", "In this calculation it is a metal. Its spins are Cu 0.76 and Ni 1.23 μB, with what they induce around them.", "The chief couplings in meV, each with the first atom's number of such neighbours: Cu–Ni +2.9 (2 at 3.43 Å), +7.7 (2 at 3.55 Å), −0.6 (2 at 3.90 Å); Cu–Cu +0.7 (2 at 3.71 Å), +4.5 (2 at 7.10 Å); Ni–Ni +41.0 (2 at 3.71 Å), −5.7 (2 at 7.42 Å), +0.1 (2 at 7.42 Å).", "All of one atom's couplings add up to: Cu +35.2, Ni +91.7 meV. The model fades them out between 7 and 14 Å, and each sum is of the faded ones, though the chief couplings are given whole.", "In the model this order is stable against every small turn, so no spiral, canting or other order lies lower.", "In a classical Monte Carlo (UppASD) it orders at 143 K, against 303 K in mean field. Pairs with the small moments of Cu carry 40% of the couplings. Such moments change their size as they turn, which the model leaves out, so the temperatures are rough. The Curie–Weiss temperature is +286 K.", "Magnons, by UppASD's linear spin-wave theory without anisotropy: their band is 313 meV wide, and the stiffness D of ħω = Dq² is 242 meV Å², the geometric mean of three principal values that run from 120 to 430. That is an exchange stiffness A of 2.4 pJ/m. The higher magnons would be broadened by the electrons' spin flips.", "The remaining notes are on the crystal's structure and ground state.", "The crystal comes out as a metal with its U, which suits insulators: a U favours moments, and an order of charges or orbitals that would open a gap can be missed."]}, "run_times": {"this_property": ["r²SCAN single point (7 atoms, 210 k-points, spin-polarised, light settings): 29 s on 4 vCPUs (AMD EPYC).", "r²SCAN single point with exchange couplings (7 atoms, 1,144 k-points, spin-polarised): 52 min on 16 vCPUs (AMD EPYC).", "UppASD, classical Heisenberg Monte Carlo temperature scan with the model's ground state and spin waves (2 spins and 278 couplings per cell, supercells of some thousands of spins): 31 s on 16 vCPUs (AMD EPYC).", "Together these used 14 vCPU-hours."]}}